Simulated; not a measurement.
{"title": "On α-AlF₃(01-12) at its sixfold site, one Al atom takes 1 CF₃COO in exchange for the surface's halide", "sort": "ligand exchange", "process": "A model of a step in thermal atomic layer etching. Materials and reagents are varied systematically, so this pair needn't be a known or workable etch.", "surface": "α-AlF₃(01-12) at its sixfold site. The reacting atom is one of the top Al atoms, chosen for its bonds to F. It starts with 6 F as neighbours, of which 1 F is terminal.", "notation": "Each energy is that of its equation's right side less the left, so it's negative where energy is released. What isn't in square brackets is a gas.", "series": [{"series": "On fluorides and fluorinated surfaces, a metal atom takes 1 CF₃COO in exchange for the surface's halide", "what_changes": "the surface", "here": "α-AlF₃(01-12) at its sixfold site"}, {"series": "On surfaces of AlF₃, a metal atom takes 1 CF₃COO in exchange for the surface's halide", "what_changes": "the face or the site", "here": "α-AlF₃(01-12) at its sixfold site"}, {"series": "On α-AlF₃(01-12) at its sixfold site, one Al atom takes 1 of an anionic ligand in exchange for the surface's halide", "what_changes": "the ligand", "here": "CF₃COO"}, {"series": "On α-AlF₃(01-12) at its sixfold site, one Al atom takes one CF₃COO after another", "what_changes": "their number", "here": 1}], "method": {"slab": "The slab was cut from the crystal, at r²SCAN+rVV10's lattice, as a stoichiometric and nonpolar one whose ending the learned potential PET-MAD chose. Both its sides were relaxed in r²SCAN+rVV10 before its lowest atoms were held. For this record DFT relaxed all but the 56 held atoms of the slab's 192 (Al₄₈F₁₄₄), in a periodic cell of 13.87 by 13.87 Å at 88° (1.92 nm²) that is 30 Å high.", "dft": "Plane-wave PAW DFT in our DFT code, with a cutoff of 570 eV (around which the plane waves fade out), the Γ point alone, Gaussian smearing of 0.02 eV and a dipole correction. Each gas is one molecule in a box, at the same cutoff. Structures were converged on r²SCAN+rVV10's own forces, to 0.03 eV/Å unless a doubt says otherwise, by our optimiser, in which a learned potential only chooses the next point. Each energy is then a single point with a search for lower electronic states, magnetic ones included. The values in HSE06-D3(BJ), rev-vdW-DF2, RPBE and ωB97M-V are such single points on r²SCAN+rVV10's structures, and not those methods' own minima or saddles. RPBE has no dispersion term, so can put a state that dispersion binds, as it does a large adsorbed molecule, far too high.", "search": "Each changed surface was searched with the potential PET-MAD-S 1.6, learned from r²SCAN without spin, with D3(BJ) added, in 144 to 480 relaxations from random starts, short hot dynamics, ligands placed anew and hops of anions. Only forms in which every ligand is whole and bonded to the reacting atom, and no other metal atom has moved by over 1.6 Å, were counted. Those counts include a deeper search, from new starts and with more moves of anions, for the surface without its Al atom and 3 F. For the surface without its Al atom and 3 F, with its other metal atoms free to change sites, DFT also relaxed a form that was found from another start. The vacancy was also searched without the limit on moves. More starts were then made from these states' forms and their relatives' (with other ligands, or more or fewer, on this slab or a like one), and most were first relaxed and ranked with a second learned potential. Such a start led DFT to the given form of [the surface without its Al atom and 3 F, with its other metal atoms free to change sites]. This record's counts and times leave out that ranking, and the starts that weren't kept. Molecules' shapes and spins were searched with the learned potential OrbMol-v2. DFT relaxed the lowest one or few of each, and its own lowest is given. A lower form may exist.", "crystal": "The bulk crystal is AlF₃ in the space group R-3c, relaxed in r²SCAN+rVV10, with a 5×5×5 mesh of k-points."}, "known_errors": ["This sort missed our check against the temperatures at which chlorosilanes and TiCl₄ begin to etch fluoride powders, which tests only an order. Over 17 cases, the energy of an atom's whole removal from one flat face in r²SCAN+rVV10 put 28 of 38 like pairs (74%) in the measured order, where the mark was 75% and chance gives 50%. Those cases rest on seven slabs, and no other ligand or sort of surface was tested.", "A search with twice the effort and another seed led DFT to a form of one of the changed surfaces over 0.1 eV lower in 11 of 46 repeated cases (by up to 1.33 eV). Those repeats were made without any deeper search. On halides, slabs with 1.5 to 2.1 times the atoms changed 12 cases' energies by 0.076 eV on average (2.1% of their mean size), and by at most 0.22. VASP, on the same structures and where it found the same total moments, changed 26 cases' energies by 0.035 eV on average (1.3% of their mean size), and by at most 0.18. A finer k-mesh changed 24 cases' energies by 0.007 eV on average (0.2% of their mean size), and by at most 0.08.", "With two or more ligands on the atom, one search alone can miss a far lower form. ", "Molecules and crystals passed our check of the changes between like cases, against measured or tabulated enthalpies, which include the vibrations that these energies lack. r²SCAN+rVV10's mean errors, with their shares of the enthalpies' mean size, were 0.17 eV (5%) for 19 sublimations of halides, 0.10 eV (9%) for 13 gaseous dimers and adducts, 0.31 eV (33%) for 9 gas reactions that each exchange two to four F for Cl (half of it from InF₃ alone) and 0.33 eV (35%) for 4 reactions that form gaseous acetylacetonates. In the first two groups its values mostly lie above the enthalpies. On r²SCAN+rVV10's structures the four shares were 4, 8, 50 and 52% in HSE06-D3(BJ); 11, 10, 39 and 46% in rev-vdW-DF2; 43, 42, 41 and 53% in RPBE; 4, 5, 35 and 24% in ωB97M-V.", "Energies are electronic ones, extrapolated to no smearing, with no zero-point, thermal or entropy terms and no spin–orbit coupling. They hold for this slab and coverage, and the slab's size wasn't varied for this case.", "These are differences between minima. No barrier was calculated, nor any decomposition of the ligands, and each gas is the one written molecule, though some would condense or form larger ones."], "values": [{"quantity": "energy to take up the last ligand from its acid", "definition": "[the starting surface] + CF₃COOH → [the surface with 1 CF₃COO on its Al atom and 1 F fewer] + HF", "eV": {"r²SCAN+rVV10": -1.06, "HSE06-D3(BJ)": -1.0, "rev-vdW-DF2": -0.91, "RPBE": -0.37, "ωB97M-V": -1.08}, "agreement": "The 4 methods with dispersion agree on the sign, and span 0.17 eV, or 16% of r²SCAN+rVV10's value. RPBE, without dispersion, has the same sign as r²SCAN+rVV10."}, {"quantity": "energy for the atom to leave with its ligands", "definition": "[the surface with 1 CF₃COO on its Al atom and 1 F fewer] → [the surface without its Al atom and 3 F] + AlF₂(CF₃COO)", "eV": {"r²SCAN+rVV10": 6.59, "HSE06-D3(BJ)": 6.07, "rev-vdW-DF2": 5.57, "RPBE": 3.61, "ωB97M-V": 6.39}, "agreement": "The 4 methods with dispersion agree on the sign, and span 1.02 eV, or 15% of r²SCAN+rVV10's value. RPBE, without dispersion, has the same sign as r²SCAN+rVV10."}, {"quantity": "energy for the atom to leave as its plain halide", "definition": "[the starting surface] → [the surface without its Al atom and 3 F] + AlF₃", "eV": {"r²SCAN+rVV10": 5.76, "HSE06-D3(BJ)": 5.3, "rev-vdW-DF2": 4.82, "RPBE": 3.32, "ωB97M-V": 5.52}, "agreement": "The 4 methods with dispersion agree on the sign, and span 0.94 eV, or 16% of r²SCAN+rVV10's value. RPBE, without dispersion, has the same sign as r²SCAN+rVV10."}, {"quantity": "energy of the whole removal from this site", "definition": "[the starting surface] + CF₃COOH → [the surface without its Al atom and 3 F] + AlF₂(CF₃COO) + HF", "eV": {"r²SCAN+rVV10": 5.52, "HSE06-D3(BJ)": 5.07, "rev-vdW-DF2": 4.66, "RPBE": 3.24, "ωB97M-V": 5.31}, "agreement": "The 4 methods with dispersion agree on the sign, and span 0.86 eV, or 16% of r²SCAN+rVV10's value. RPBE, without dispersion, has the same sign as r²SCAN+rVV10."}, {"quantity": "energy of the vacancy's healing", "definition": "[the surface without its Al atom and 3 F] → [the surface without its Al atom and 3 F, with its other metal atoms free to change sites]", "eV": {"r²SCAN+rVV10": -0.78, "HSE06-D3(BJ)": -0.61, "rev-vdW-DF2": -0.77, "RPBE": -0.86, "ωB97M-V": -0.8}, "agreement": "The 4 methods with dispersion agree on the sign, and span 0.19 eV, or 24% of r²SCAN+rVV10's value. RPBE, without dispersion, has the same sign as r²SCAN+rVV10."}, {"quantity": "energy of the whole removal from the bulk crystal", "definition": "[one Al atom's share of the bulk crystal] + CF₃COOH → AlF₂(CF₃COO) + HF", "eV": {"r²SCAN+rVV10": 3.19, "HSE06-D3(BJ)": 2.91, "rev-vdW-DF2": 2.68, "RPBE": 1.74, "ωB97M-V": 3.05}, "agreement": "The 4 methods with dispersion agree on the sign, and span 0.51 eV, or 16% of r²SCAN+rVV10's value. RPBE, without dispersion, has the same sign as r²SCAN+rVV10."}], "notes": ["The energies of leaving and removal are to the vacancy at the atom's own site. Adding the energy of healing gives them once its neighbours have moved."], "states": {"about": "All of these are r²SCAN+rVV10's, unless a key names another method. An atom's number is its place in the cell, and a bonded neighbour is any atom within about 1.3 times the sum of the covalent radii. A slab's gap and edges are those of the whole thin slab at its k-points, surface states and underside included, so they aren't the material's own. Where a molecule has no bound empty level, its LUMO is a state of its box. The dipole is the whole cell's, and is positive where its positive end is on top. Numbers differ from state to state. Positions are those of the reacting atom, its ligands and their bonded neighbours, or of the atoms around a vacancy, with the vacuum along +z.", "each": [{"state": "the starting surface", "formula": "Al₄₈F₁₄₄", "bonded_neighbours_Å": {"Al18": "F178 1.66, F65 1.84, F117 1.84, F105 1.85, F104 1.86, F61 1.90"}, "bonds_that_tie_it_to_the_surface_Å": {"Al18": [1.84, 1.84, 1.85, 1.86, 1.9]}, "bader_charges_e": {"Al18": 2.66}, "gap_eV": {"r²SCAN+rVV10": 6.76, "HSE06-D3(BJ)": 8.2}, "band_edges_from_the_vacuum_eV": {"r²SCAN+rVV10": {"highest_filled": -10.18, "lowest_empty": -3.42}, "HSE06-D3(BJ)": {"highest_filled": -11.37, "lowest_empty": -3.17}}, "dipole_e_Å": 0.0, "positions_Å": "Al18 10.82 0.39 14.92; F61 11.07 0.01 13.07; F65 12.62 0.09 15.10; F104 11.20 2.14 14.41; F105 9.06 0.62 14.42; F117 10.52 -1.41 15.13; F178 10.53 0.81 16.50"}, {"state": "the surface with 1 CF₃COO on its Al atom and 1 F fewer", "formula": "Al₄₈C₂O₂F₁₄₆", "bonded_neighbours_Å": {"Al18": "F104 1.79, F65 1.82, F177 1.82, F116 1.84, F61 1.84, O192 1.84"}, "bonds_that_tie_it_to_the_surface_Å": {"Al18": [1.79, 1.82, 1.82, 1.84, 1.84]}, "ligands'_bonds_to_metal_atoms_Å": ["CF₃COO: O192–Al18 1.84, O198–Al16 1.87"], "rise_from_its_starting_place_Å": -0.12, "bader_charges_e": {"Al18": 2.66, "O192": -1.34, "O198": -1.31, "sum over the ligands": -0.85}, "gap_eV": {"r²SCAN+rVV10": 6.1, "HSE06-D3(BJ)": 7.69}, "band_edges_from_the_vacuum_eV": {"r²SCAN+rVV10": {"highest_filled": -9.82, "lowest_empty": -3.72}, "HSE06-D3(BJ)": {"highest_filled": -10.93, "lowest_empty": -3.25}}, "dipole_e_Å": 0.31, "positions_Å": "Al16 10.98 3.80 14.70; Al18 10.87 0.41 14.80; F61 11.04 -0.10 13.03; F65 12.64 0.07 15.06; F104 11.21 2.05 14.18; F116 10.55 -1.36 15.19; F177 9.07 0.61 14.57; O192 10.76 1.04 16.52; C193 11.08 2.15 17.03; C194 11.28 2.12 18.56; F195 11.40 3.33 19.07; F196 10.25 1.50 19.14; F197 12.39 1.42 18.82; O198 11.28 3.24 16.46"}, {"state": "CF₃COOH", "formula": "C₂HO₂F₃", "bonded_neighbours_Å": {"H1": "O2 0.97"}, "bader_charges_e": {"H1": 0.61, "O8": -1.18}}, {"state": "HF", "formula": "HF", "bonded_neighbours_Å": {"H1": "F2 0.92"}, "bader_charges_e": {"H1": 0.72, "F2": -0.72}}, {"state": "the surface without its Al atom and 3 F", "formula": "Al₄₇F₁₄₁", "other_starts_relaxed_by_dft_lie_higher_by_eV": [0.15, 0.2, 0.44], "bonded_neighbours_Å": {"F102": "Al17 1.64", "F60": "Al3 1.68", "F101": "Al16 1.64", "F114": "Al28 1.64", "F64": "Al46 1.64", "Al28": "F114 1.64, F96 1.77, F78 1.77, F134 1.78, F180 1.89", "Al16": "F101 1.64, F174 1.75, F99 1.76, F98 1.80, F100 1.91", "Al35": "F90 1.72, F100 1.73, F103 1.73, F145 1.81, F176 1.81"}, "gap_eV": {"r²SCAN+rVV10": 6.41, "HSE06-D3(BJ)": 7.8}, "dipole_e_Å": 0.45, "positions_Å": "Al16 10.98 3.91 14.67; Al28 10.68 -3.07 14.68; Al35 7.49 3.81 14.68; F60 11.13 -0.07 12.99; F64 13.54 -0.17 16.00; F101 11.34 2.49 15.40; F102 8.86 0.47 15.27; F114 10.93 -2.30 16.10"}, {"state": "AlF₂(CF₃COO)", "formula": "AlC₂O₂F₅", "bonded_neighbours_Å": {"Al1": "F2 1.63, F3 1.63, O10 1.89, O4 1.89, C5 2.19"}, "bader_charges_e": {"Al1": 2.59, "F2": -0.87, "F3": -0.87, "O4": -1.29, "O10": -1.3}, "homo_lumo_gap_eV": {"r²SCAN+rVV10": 6.34, "HSE06-D3(BJ)": 7.75}, "positions_Å": "Al1 7.69 8.94 8.23; F2 6.38 8.87 7.25; F3 7.65 9.66 9.69; O4 9.30 9.24 7.29; C5 9.56 8.03 7.55; C6 10.87 7.37 7.08; F7 11.62 8.23 6.40; F8 10.59 6.33 6.31; F9 11.55 6.95 8.15; O10 8.72 7.36 8.20"}, {"state": "AlF₃", "formula": "AlF₃", "bonded_neighbours_Å": {"Al1": "F4 1.63, F3 1.63, F2 1.63"}, "bader_charges_e": {"Al1": 2.6, "F4": -0.87}}, {"state": "the surface without its Al atom and 3 F, with its other metal atoms free to change sites", "formula": "Al₄₇F₁₄₁", "other_starts_relaxed_by_dft_lie_higher_by_eV": [0.31, 0.48, 0.61, 0.78, 0.84], "bonded_neighbours_Å": {"F64": "Al46 1.63", "Al46": "F64 1.63, F144 1.77, F167 1.80, F103 1.81, F60 1.89", "F103": "Al16 1.78, Al46 1.81", "F60": "Al3 1.78, Al46 1.89", "F115": "Al28 1.64", "Al47": "F173 1.66, F157 1.76, F78 1.77, F164 1.79, F169 1.84", "Al17": "F149 1.77, F105 1.78, F104 1.82, F143 1.90, F136 1.93, F150 1.97", "Al34": "F177 1.63, F175 1.81, F162 1.82, F180 1.83, F149 1.84"}, "gap_eV": {"r²SCAN+rVV10": 6.68, "HSE06-D3(BJ)": 8.1}, "dipole_e_Å": 0.27}]}, "run_times": ["r²SCAN+rVV10 relaxation in our DFT code, with the learned potential PET-MAD choosing the steps, 12 runs (188 to 198 atoms): 61 to 343 s each on 16 vCPUs (AMD EPYC, AMD EPYC 9755, Intel Xeon).", "r²SCAN+rVV10 single point in our DFT code, with a search for lower electronic states, 12 runs (188 to 198 atoms): 74 to 212 s each on 16 vCPUs (AMD EPYC, AMD EPYC 9755, Intel Xeon 6975P-C).", "search for low forms with the learned potential PET-MAD and D3(BJ), 5 runs (188 to 198 atoms): 2,530 to 5,615 s each on 16 vCPUs (AMD EPYC).", "search for low forms with the learned potential PET-MAD and D3(BJ) (192 atoms): 3,108 s on 32 vCPUs (Intel Xeon).", "rev-vdW-DF2 single point in our DFT code, with a search for lower electronic states, 4 runs (188 to 198 atoms): 55 to 167 s each on 16 vCPUs (AMD EPYC, AMD EPYC 9755).", "RPBE single point in our DFT code, with a search for lower electronic states, 4 runs (188 to 198 atoms): 40 to 156 s each on 16 vCPUs (AMD EPYC, AMD EPYC 9755, Intel Xeon).", "HSE06-D3(BJ) single point in our DFT code, with a search for lower electronic states (192 atoms): 16 s on one H200.", "ωB97M-V single point in our DFT code, with a search for lower electronic states (192 atoms): 45 s on one H200.", "HSE06-D3(BJ) single point in our DFT code, with a search for lower electronic states (198 atoms): 1,025 s on 16 vCPUs (Intel Xeon).", "a run of our DFT code that needed more memory (198 atoms): 1,750 s on 16 vCPUs (Intel Xeon).", "ωB97M-V single point in our DFT code, with a search for lower electronic states, 3 runs (188 to 198 atoms): 45 to 54 s each on one H100.", "search for a molecule's low forms with the learned potential OrbMol-v2, 4 runs (2 to 10 atoms): 16 to 25 s each on 8 vCPUs (AMD EPYC).", "r²SCAN+rVV10 relaxation of a molecule in our DFT code, with the learned potential OrbMol-v2 choosing the steps, 4 runs (2 to 10 atoms): 12 to 46 s each on 16 vCPUs (AMD EPYC, Intel Xeon).", "r²SCAN+rVV10 single point of a molecule in our DFT code, with a search for lower electronic states, 4 runs (2 to 10 atoms): 29 to 45 s each on 8 vCPUs (AMD EPYC).", "rev-vdW-DF2 single point of a molecule in our DFT code, with a search for lower electronic states, 4 runs (2 to 10 atoms): 18 to 60 s each on 8 vCPUs (AMD EPYC, Intel Xeon).", "RPBE single point of a molecule in our DFT code, with a search for lower electronic states, 4 runs (2 to 10 atoms): 9 to 91 s each on 8 vCPUs (AMD EPYC, Intel Xeon).", "HSE06-D3(BJ) single point of a molecule in our DFT code, with a search for lower electronic states (8 atoms): 15 s on one H200.", "ωB97M-V single point of a molecule in our DFT code, with a search for lower electronic states (8 atoms): 19 s on one H200.", "HSE06-D3(BJ) single point of a molecule in our DFT code, with a search for lower electronic states, 2 runs (2 to 4 atoms): 19 to 20 s each on 8 vCPUs (AMD EPYC).", "ωB97M-V single point of a molecule in our DFT code, with a search for lower electronic states, 2 runs (2 to 4 atoms): 63 to 66 s each on 8 vCPUs (AMD EPYC).", "HSE06-D3(BJ) single point in our DFT code, with a search for lower electronic states, 2 runs (188 atoms): 20 to 25 s each on one H100.", "HSE06-D3(BJ) single point of a molecule in our DFT code, with a search for lower electronic states (10 atoms): 50 s on 16 vCPUs (Intel Xeon 6975P-C).", "ωB97M-V single point of a molecule in our DFT code, with a search for lower electronic states (10 atoms): 99 s on 16 vCPUs (Intel Xeon).", "r²SCAN+rVV10 single point of the bulk crystal in our DFT code, with a search for lower electronic states (8 atoms): 4 s on 16 vCPUs (AMD EPYC).", "rev-vdW-DF2 single point of the bulk crystal in our DFT code, with a search for lower electronic states (8 atoms): 4 s on 16 vCPUs (AMD EPYC).", "RPBE single point of the bulk crystal in our DFT code, with a search for lower electronic states (8 atoms): 3 s on 16 vCPUs (AMD EPYC).", "HSE06-D3(BJ) single point of the bulk crystal in our DFT code, with a search for lower electronic states (8 atoms): 42 s on 16 vCPUs (AMD EPYC).", "ωB97M-V single point of the bulk crystal in our DFT code, with a search for lower electronic states (8 atoms): 23 s on one H200."]}